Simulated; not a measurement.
{"formula": "Ca10(PO4)6Se", "space_group": "P-3", "property": "effective masses", "method": {"name": "r²SCAN without spin–orbit coupling or phonons, as the bare bands' conductivity masses, averaged over each edge's carriers at 300 K", "program": "The DFT code and BoltzTraP2 26.3.1", "known_error": "We have no test on bands as narrow as its holes', whose masses depend strongly on the functional, and whose real carriers often hop as small polarons, while in our tests the electrons' masses of 12 semiconductors were 8% off HSE06's."}, "notes": ["A carrier's mass is the harmonic mean over directions.", "The distance to the next band is the least at one k-point, among the states within 0.1 eV of the edge.", "Values are capped at 50 mₑ. A heavier mass is only rough, and the interpolation's noise can make it far too light.", "The remaining notes are on the crystal's structure and ground state.", "The gap in r²SCAN is typically 20 to 30% too narrow, by our tests."], "structure": {"cell": {"a": 9.497, "c": 6.827}, "sites": [["Ca", "2d", "1/3", "2/3", 0.0124], ["Ca", "2d", "1/3", "2/3", 0.5204], ["Ca", "6g", 0.0128, 0.2626, 0.7496], ["P", "6g", 0.029, 0.4002, 0.2511], ["O", "6g", 0.0704, 0.3069, 0.4043], ["O", "6g", 0.0993, 0.3902, 0.0525], ["O", "6g", 0.1159, 0.5838, 0.302], ["O", "6g", 0.1569, 0.6734, 0.7551], ["Se", "1a", 0, 0, 0]], "relaxed_in": "r²SCAN", "starting_structure": "a measured one from the Crystallography Open Database"}, "values": {"electron_mass_mₑ": 0.92, "electron_masses_by_direction_mₑ": {"in the ab plane": 1.4, "along c": 0.55}, "electron_density_of_states_mass_mₑ": 0.93, "effective_density_of_conduction_states_at_300_K_per_cm3": 2.3e+19, "conduction_bottom_at": "Γ", "distance_to_the_next_conduction_band_eV": 1.21, "hole_mass_mₑ": 16, "hole_masses_by_direction_mₑ": {"in the ab plane": 11, "along c": "over 50"}, "hole_density_of_states_mass_mₑ": 17, "effective_density_of_valence_states_at_300_K_per_cm3": 1.8e+21, "valence_top_at": "Γ", "distance_to_the_next_valence_band_eV": 0.0}, "ground_state": {"method": "r²SCAN", "program": "dft", "energy_above_hull_meV_per_atom": 0, "magnetic_order": "none"}, "notes_on_the_results": {"notes": ["Holes, whose edge lies at Γ: 10.8 mₑ in the ab plane and 350 along c, with a harmonic mean of 16.0. Their density-of-states mass, with all bands and valleys, is 17.4 mₑ. Two bands meet at the edge."]}, "run_times": {"this_property": ["r²SCAN single point with band energies, 5 runs (41 atoms, 24 k-points): from 16 s (bands at 20 k-points) to 62 s (bands at 320 k-points) on 16 vCPUs, summing to 3.6 min.", "r²SCAN single point with band energies (41 atoms, 24 k-points, bands at 1 k-point): 17 s on 4 vCPUs (AMD EPYC).", "BoltzTraP2, band interpolation and Boltzmann transport (41 atoms, 3 bands, 303 irreducible k-points): 2 s on 4 vCPUs (Intel Xeon).", "Together these used 59 vCPU-minutes."]}}